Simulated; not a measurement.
{"formula": "Mg3Rh3Zn2B", "space_group": "P-62m", "property": "electric field gradients and quadrupole couplings", "method": {"name": "r²SCAN", "program": "dft", "known_error": "In our tests on 74 crystals, 83 quadrupole couplings of various elements lay typically 10% from the measured ones, and within 25% four times in five, though small ones can be far off."}, "notes": ["The gradients are for atoms at rest. Vzz is the tensor's principal value of largest size. A coupling is the size of eQVzz/h, for the isotope's tabulated quadrupole moment Q (Stone, IAEA, INDC(NDS)-0833, 2021)."], "caution": "Some of these results are doubtful; see the notes after them.", "values": {"sites": {"Mg": {"Vzz_1e21_V_per_m2": -0.5, "asymmetry": 0.11, "isotope": "25Mg", "quadrupole_coupling_size_MHz": 2.4, "highest_NQR_line_MHz": 0.718}, "Rh": {"Vzz_1e21_V_per_m2": -0.82, "asymmetry": 0.25}, "Zn": {"Vzz_1e21_V_per_m2": 9.36, "asymmetry": 0.0, "isotope": "67Zn", "quadrupole_coupling_size_MHz": 27.6, "highest_NQR_line_MHz": 8.29}, "B": {"Vzz_1e21_V_per_m2": -0.14, "asymmetry": 0.0, "Vzz_axis": "along c", "isotope": "11B", "quadrupole_coupling_size_MHz": 0.141, "highest_NQR_line_MHz": 0.071}}}, "structure": {"cell": {"a": 6.903, "c": 2.982}, "sites": [["Mg", "3f", 0.3776, 0, 0], ["Rh", "3g", 0.7588, 0, 0.5], ["Zn", "2d", "1/3", "2/3", 0.5], ["B", "1a", 0, 0, 0]], "relaxed_in": "r²SCAN", "starting_structure": "a calculated one from the Alexandria database"}, "ground_state": {"method": "r²SCAN", "program": "dft", "energy_above_hull_meV_per_atom": 26, "magnetic_order": "none"}, "notes_on_the_results": {"notes": ["By Löwdin's projections, B's p orbital along the axis of Vzz holds 0.86 electrons, and the two across it 0.94 each on average. These counts move charge from anions to cations, so they compare only between sites with like neighbours, and to about 0.03 electron. In our tests an imbalance of under 0.2 electron followed the gradient poorly.", "At Mg, Rh and Zn, a coarser mesh of k-points may change the gradient by up to a quarter, or by 0.04 × 10²¹ V/m² where it is small."]}, "run_times": {"this_property": ["r²SCAN single point with electric field gradients (9 atoms, 3,888 k-points): 23 s on 16 vCPUs (AMD EPYC).", "r²SCAN single point with electric field gradients (9 atoms, 1,701 k-points): 33 s on 4 vCPUs (AMD EPYC).", "r²SCAN single point (9 atoms, 833 k-points): 25 s on 4 vCPUs (AMD EPYC).", "Together these used 10 vCPU-minutes."]}}